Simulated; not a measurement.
{"host": "amorphous Zr₄₁Si₁₁N₄₈", "what": "The cells of an amorphous conductor, as hosts for diffusing guests.", "lab_check": "Only four hosts' densities were compared with measured ones, and with no pass mark. The main method's was 3% under that of Ta–Si–N (from Pokela et al.'s atomic density, 1991), 7% over that of Ni–P (Ogi et al., 2002), 0.2% under that of CuZr (as quoted in arXiv:2508.11989), and 3% under that of Pd₄Si (as quoted by Rodríguez et al., 2022).", "method": "Plane-wave PAW r²SCAN, with a Gaussian smearing of 0.1 eV. The lattices and values are on a shifted 2×2×2 mesh, and the atoms were last relaxed at the one k-point (¼, ¼, ¼). PBEsol's and RPBE's densities only scale those cells to the same pressure. The states at the Fermi level are a mean over 0.5 eV, of both spins. Neighbours lie within 0.45 Å of the sum of the two covalent radii.", "cells": "3 periodic cells with no surface, chosen from four or five for a low energy and no strong Bragg peak, though so small a cell can be partly ordered or demixed. Learned potentials quenched them from the melt (NEP89, under 1 GPa, at about 100 and 500 K/ps; PET-MAD-S 1.6 at about 200 K/ps), with springs to keep hot anions from pairing. The learned PET-MAD-S 1.6 annealed each briefly and kept whichever of 430 or more local disturbances, swaps of unlike atoms among them, lowered it, and r²SCAN relaxed it to about zero stress. Such a glass can still settle further, and a deposited film can be more porous, less pure or crystalline.", "atoms_in_a_cell": {"N": 54, "Si": 12, "Zr": 46}, "in_r²SCAN_without_spin": {"density_g_cm3": 5.44, "one_cell's_rough_bulk_modulus_GPa": 140, "states_at_the_Fermi_level_per_eV_and_atom": 0.15}, "density_g_cm3": {"r²SCAN": 5.44, "PBEsol": 5.54, "RPBE": 5.31}, "neighbours_in_r²SCAN": {"Si around N": {"count": 0.26, "mean_Å": 1.75}, "Zr around N": {"count": 4.01, "mean_Å": 2.23}, "N around Si": {"count": 1.17, "mean_Å": 1.75}, "Si around Si": {"count": 0.72, "mean_Å": 2.48}, "Zr around Si": {"count": 5.31, "mean_Å": 2.91}, "N around Zr": {"count": 4.71, "mean_Å": 2.23}, "Si around Zr": {"count": 1.38, "mean_Å": 2.91}, "Zr around Zr": {"count": 8.83, "mean_Å": 3.46}}, "cells_in_r²SCAN_Å": [{"lattice": [[11.621, -0.103, -0.268], [-0.104, 11.646, -0.004], [-0.27, -0.005, 11.932]], "atoms": "N 5.96 0.57 3.23; N 2.50 0.40 4.88; N 3.77 9.77 6.14; N 1.50 6.14 8.95; N 6.45 5.68 4.89; N 3.92 0.85 11.29; N 9.65 9.06 6.07; N 6.91 0.79 10.14; N 0.58 3.54 3.47; N 1.54 2.87 7.29; N 3.25 10.82 2.49; N 1.01 1.96 10.13; N 2.54 5.03 11.19; N 9.74 6.43 3.95; N 0.81 10.68 9.69; N 4.98 6.67 11.03; N 9.07 10.06 2.48; N 5.53 10.24 0.94; N 8.03 2.72 4.44; N 6.90 9.11 10.72; N 2.71 1.80 1.83; N 1.67 8.42 11.55; N 9.47 10.44 9.12; N 11.24 5.41 11.20; N 1.18 6.18 4.88; N 10.89 1.54 0.17; N 5.09 0.76 5.94; N 10.66 4.00 8.50; N 11.04 8.19 9.60; N 3.95 7.22 5.02; N 3.00 3.41 4.85; N 4.24 7.70 1.76; N 9.77 1.63 9.41; N 6.90 10.98 7.21; N 10.67 3.23 5.87; N 2.84 0.23 7.64; N 6.07 8.05 6.96; N 9.75 4.33 2.02; N 5.82 9.25 4.49; N 11.15 0.48 3.02; N 8.62 4.54 6.58; N 9.63 7.59 0.37; N 7.15 8.20 2.30; N 1.50 5.93 1.76; N 0.85 8.73 6.86; N 4.00 5.36 3.11; N 6.38 3.66 8.73; N 8.47 1.81 7.03; N 8.73 3.63 10.89; N 11.14 6.11 6.81; N 8.66 1.22 1.63; N 8.07 10.98 4.70; N 11.35 11.50 6.63; N 10.97 9.95 11.62; Si 5.64 3.23 0.56; Si 0.42 9.04 3.15; Si 4.95 3.73 7.69; Si 0.48 9.37 10.71; Si 1.39 4.93 0.31; Si 3.75 9.50 9.65; Si 4.26 5.92 8.01; Si 4.84 8.48 5.76; Si 8.92 2.96 5.85; Si 10.34 4.66 6.91; Si 6.86 5.06 1.52; Si 8.24 6.45 9.33; Zr 2.56 3.67 2.79; Zr 5.28 2.11 9.92; Zr 10.09 10.67 4.35; Zr 8.28 0.27 8.61; Zr 3.37 9.35 1.00; Zr 7.58 9.41 6.09; Zr 6.25 5.03 10.50; Zr 9.04 8.81 10.54; Zr 10.98 0.13 10.32; Zr 10.87 9.70 7.68; Zr 1.08 4.04 5.50; Zr 2.56 0.38 9.65; Zr 4.23 5.63 0.91; Zr 3.33 1.90 6.36; Zr 11.00 7.63 5.19; Zr 2.59 2.75 11.72; Zr 9.42 5.37 0.20; Zr 5.86 7.93 9.22; Zr 7.03 10.28 2.86; Zr 1.76 10.64 6.35; Zr 1.68 0.33 3.05; Zr 9.26 7.95 2.38; Zr 7.19 2.18 2.57; Zr 11.10 6.20 9.09; Zr 2.32 4.10 8.86; Zr 1.79 6.88 6.97; Zr 10.66 2.36 2.11; Zr 8.22 4.97 3.88; Zr 11.35 5.43 2.88; Zr 2.89 6.99 10.28; Zr 4.54 0.66 1.44; Zr 5.58 10.81 10.89; Zr 6.19 8.13 0.48; Zr 4.31 11.05 4.39; Zr 8.36 1.66 11.53; Zr 5.71 7.03 3.36; Zr 2.53 7.02 3.41; Zr 4.35 5.05 5.25; Zr 11.38 1.82 7.47; Zr 4.78 11.01 7.56; Zr 11.00 3.13 10.59; Zr 6.81 5.80 6.99; Zr 8.53 3.47 8.77; Zr 0.16 7.59 0.76; Zr 10.29 11.10 1.25; Zr 7.09 0.88 5.53"}, {"lattice": [[11.614, -0.185, -0.006], [-0.185, 11.954, -0.21], [-0.006, -0.208, 11.443]], "atoms": "N 7.05 4.68 8.73; N 5.81 10.10 11.25; N 10.78 7.30 3.22; N 8.33 8.11 11.00; N 4.96 7.36 9.23; N 2.19 10.05 3.77; N 1.96 9.77 9.60; N 9.58 4.80 5.61; N 4.87 0.03 5.66; N 8.59 2.02 1.99; N 8.20 3.42 11.13; N 9.96 6.06 0.14; N 0.19 8.70 0.12; N 9.00 6.51 8.65; N 10.77 2.71 -0.03; N 2.34 1.25 4.72; N 8.15 5.13 2.45; N 11.24 4.50 8.86; N 8.39 7.79 5.39; N 2.89 0.78 7.96; N 5.98 6.51 6.38; N 7.74 8.46 2.64; N 4.16 4.03 6.94; N 1.44 3.09 7.48; N 8.89 11.34 0.39; N 0.32 3.59 4.91; N 6.18 9.55 5.66; N 0.92 7.36 9.24; N 11.52 1.37 2.90; N 3.33 3.97 4.30; N 5.28 6.15 3.56; N 1.92 7.57 2.52; N 10.88 1.44 7.67; N 6.42 6.40 0.26; N 2.10 2.24 10.44; N 10.60 10.43 2.43; N 3.93 5.44 1.34; N 5.42 2.00 8.54; N 7.14 8.87 8.40; N 10.08 9.63 9.66; N 6.78 0.96 11.13; N 0.05 0.27 10.51; N 7.62 1.48 5.40; N 5.41 3.23 0.78; N 4.19 11.57 9.80; N 4.27 4.37 10.00; N 6.02 3.17 3.52; N 7.13 4.17 5.89; N 4.92 9.28 3.08; N 6.90 11.69 2.60; N 11.57 -0.26 5.51; N 8.69 10.80 4.68; N 3.09 8.28 -0.12; N 3.76 9.81 7.49; Si 11.29 10.05 6.04; Si 3.04 7.20 5.78; Si 9.27 1.93 8.43; Si 5.51 -0.17 11.27; Si 0.93 4.59 1.66; Si 10.65 2.47 3.97; Si 8.01 -0.05 8.26; Si 3.74 1.00 1.86; Si 2.04 11.43 0.92; Si 1.04 5.73 8.59; Si 0.65 6.65 6.28; Si 1.55 8.36 10.52; Zr 5.11 5.36 8.20; Zr 3.33 2.86 8.61; Zr 2.20 -0.04 9.85; Zr 10.24 7.51 10.05; Zr 4.35 1.74 4.54; Zr 6.99 2.58 7.20; Zr 9.29 0.03 2.61; Zr 9.47 8.94 3.75; Zr 1.74 8.98 7.60; Zr 1.01 8.38 4.29; Zr 5.27 4.76 5.14; Zr 0.76 1.77 0.79; Zr 6.31 3.05 10.33; Zr 2.27 4.51 6.15; Zr 1.34 1.13 6.62; Zr 3.90 9.99 5.12; Zr 1.72 2.90 3.53; Zr 8.11 5.92 6.66; Zr 10.86 5.31 4.17; Zr 4.79 0.08 7.91; Zr 3.43 3.64 0.37; Zr 4.40 6.31 11.08; Zr 9.57 3.98 1.30; Zr 0.67 11.57 3.42; Zr 7.18 7.09 9.63; Zr 8.23 6.90 1.21; Zr 9.14 4.49 9.57; Zr 0.17 2.63 9.50; Zr 6.38 7.79 4.34; Zr 6.68 11.54 4.68; Zr 0.10 7.07 1.44; Zr 10.93 10.55 0.20; Zr 6.43 9.88 1.79; Zr 6.00 4.90 2.00; Zr 10.87 3.58 6.82; Zr 3.08 9.21 2.03; Zr 8.13 9.46 6.59; Zr 5.31 8.32 7.29; Zr 8.11 3.28 4.27; Zr 9.60 0.56 5.98; Zr 3.07 5.91 3.12; Zr 8.02 10.03 10.16; Zr 6.48 1.72 1.91; Zr 4.14 9.39 9.90; Zr 8.98 1.24 11.18; Zr 10.55 11.29 8.56"}, {"lattice": [[11.851, 0.207, -0.482], [0.21, 12.079, -0.153], [-0.485, -0.145, 11.531]], "atoms": "N 6.07 3.51 5.27; N 11.55 3.46 6.98; N 11.70 11.98 1.66; N 3.40 7.84 3.00; N 2.64 4.22 6.91; N 5.67 5.42 10.56; N 10.61 2.75 0.63; N 7.41 0.61 1.01; N 10.65 4.93 10.48; N 4.25 3.42 1.79; N 2.88 10.98 3.35; N 7.42 6.74 7.89; N 8.14 5.64 5.58; N 7.83 7.49 2.51; N 8.06 10.66 2.96; N 10.96 8.97 10.25; N 2.01 1.08 1.96; N 0.43 11.33 11.03; N 2.05 8.77 9.18; N 8.90 4.89 1.62; N 10.29 4.38 4.50; N 2.30 7.74 6.06; N 0.80 5.63 5.59; N 6.74 2.96 2.57; N 9.77 7.66 4.61; N 4.97 0.09 2.47; N 9.23 1.56 3.08; N 5.12 9.21 9.09; N 4.48 6.54 7.74; N 5.70 5.90 1.96; N 8.90 2.31 5.87; N 5.00 9.33 1.42; N 0.59 9.60 4.80; N 1.45 4.31 1.33; N 9.28 11.44 10.94; N 8.54 4.15 8.64; N 5.15 6.15 4.80; N 0.38 11.40 8.38; N 10.10 9.63 1.24; N 0.24 0.72 5.64; N 6.80 8.66 5.12; N 8.04 7.11 10.70; N 0.68 3.03 4.20; N 3.01 4.88 3.71; N 9.77 1.16 8.72; N 7.73 2.43 10.81; N 6.31 0.62 5.52; N 0.11 2.20 10.41; N 6.41 1.29 8.39; N 1.70 5.50 9.46; N 2.32 9.42 0.75; N 3.18 6.85 0.45; N 3.33 1.80 4.73; N 5.51 4.00 7.84; Si 5.18 9.53 5.70; Si 8.04 10.27 8.17; Si 2.99 1.11 8.39; Si 3.74 2.63 10.37; Si 3.16 11.05 6.66; Si 3.97 0.18 10.63; Si 6.26 9.91 10.20; Si 10.85 7.28 7.62; Si 11.55 6.93 2.44; Si 3.57 8.36 1.32; Si 9.61 10.50 6.35; Si 0.02 4.64 4.45; Zr 7.60 6.27 0.86; Zr 5.68 7.63 3.47; Zr 8.46 7.82 6.33; Zr 9.24 8.88 2.97; Zr 1.07 0.12 3.67; Zr 8.19 0.85 7.31; Zr 9.04 5.90 3.73; Zr 2.66 9.17 4.52; Zr 8.55 2.75 1.42; Zr 6.16 7.26 9.33; Zr 4.53 12.05 4.36; Zr 10.49 11.15 9.08; Zr 1.88 2.38 5.99; Zr -0.06 1.45 8.56; Zr 5.42 11.25 8.02; Zr 0.36 1.11 0.74; Zr 0.02 7.67 5.55; Zr 5.23 2.23 6.83; Zr 2.18 6.14 2.34; Zr 5.47 1.79 1.30; Zr 9.55 11.77 1.58; Zr 7.40 10.70 4.98; Zr 0.35 10.96 6.35; Zr 4.60 5.17 0.40; Zr 3.41 11.29 1.35; Zr 9.65 2.91 9.99; Zr 11.04 4.75 0.97; Zr 6.47 3.57 9.59; Zr 1.95 10.82 9.56; Zr 0.64 5.05 7.62; Zr 8.95 9.07 10.83; Zr 3.66 4.82 8.61; Zr 10.53 2.23 4.46; Zr 7.32 2.09 4.39; Zr 9.18 6.05 9.28; Zr 0.30 9.98 0.88; Zr 9.40 4.22 6.53; Zr 0.93 4.03 10.80; Zr 3.54 8.44 7.72; Zr 7.29 0.33 10.48; Zr 6.21 5.45 6.47; Zr 6.49 10.77 1.49; Zr 2.46 3.03 2.75; Zr 5.25 4.40 3.44; Zr 1.08 7.52 10.30; Zr 3.06 5.89 5.58"}], "run_times": ["r²SCAN relaxations of a host's cell, and its pressures in PBEsol and RPBE, in the DFT code, 2 runs (112 atoms): 42 to 43 s each on one H100.", "r²SCAN relaxations of a host's cell, and its pressures in PBEsol and RPBE, in the DFT code, 2 runs (112 atoms): 45 to 48 s each on one H200.", "a search for open vacancies on the learned potential PET-MAD-S 1.6, 3 runs (112 atoms): 1,335 to 2,277 s each on 8 vCPUs (AMD EPYC, Intel Xeon).", "a search for paths on the learned potential PET-MAD-S 1.6, 3 runs (111 atoms): 1,526 to 1,754 s each on 4 vCPUs (Intel Xeon).", "r²SCAN relaxations and elastic bands in the DFT code, for a hop into a vacancy, 11 runs (111 atoms): 22 to 63 s each on one H200.", "searches for lower electronic states, and single points in r²SCAN, PBEsol and RPBE, in the DFT code, 3 runs (112 atoms): 25 to 44 s each on one H200.", "r²SCAN relaxations at two volumes in the DFT code (112 atoms): 14 s on one H100."]}